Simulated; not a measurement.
{"formula": "GeSi7", "space_group": "P-43m", "property": "point defect", "of": {"defect": "interstitial H"}, "method": {"name": "r²SCAN supercell at one k-point, searched from several starting structures in PBEsol, corrected for its size, and set against HSE06's band edges", "program": "VASP 6.6.1, with our DFT code for the band edges and the permittivity, and pydefect 0.10.1 for the correction", "known_error": "Hydrogen's levels were 0.07 eV from measured ones on average in eight semiconductors; formation energies were 0.5 eV off for Schottky and Frenkel pairs, nearly all in halides, and a like calculation of neutral oxygen vacancies was 0.8 eV off."}, "notes": ["H₂ is taken as no richer than at 1000 K and 1 bar, and all else is at 0 K.", "Only its likeliest places were calculated, so a lower one may have been missed. Only the nearest neighbours are listed, so longer bonds may be left out."], "structure": {"cell": {"a": 5.469}, "sites": [["Ge", "1a", 0, 0, 0], ["Si", "3c", 0, 0.5, 0.5], ["Si", "4e", 0.2525, 0.2525, 0.2525]], "relaxed_in": "r²SCAN", "starting_structure": "a calculated one from the Materials Project"}, "values": {"host_band_gap_eV": 0.97, "stable_charges": [1, -1], "transition_levels": [{"charges": "+1/-1", "above_valence_band_eV": 0.67, "below_conduction_band_eV": 0.29}], "formation_energy_with_fermi_level_at_valence_band_top_eV": {"+1": 1.57, "0": 2.37, "-1": 2.92}, "formation_energy_with_fermi_level_in_mid_gap_eV": 2.06, "growth_for_these_energies": {"favours_the_defect": "most", "chemical_potentials_from_elements_at_0_K_eV": {"H": -0.71}, "in_equilibrium_with": ["H₂ gas at 1000 K and 1 bar"]}, "capture_of_a_carrier": {"charge_before": -1, "captures": "hole", "zero_phonon_line_eV": 0.55, "relaxation_energy_eV": 0.41, "mean_phonon_energy_meV": null, "huang_rhys_factor": null, "classical_barrier_to_nonradiative_capture_eV": null, "emission_peak_if_radiative_eV": null, "emission_width_at_300_K_eV": null}}, "ground_state": {"method": "r²SCAN", "program": "our DFT code", "energy_above_hull_meV_per_atom": 4, "magnetic_order": "none"}, "notes_on_the_results": {"notes": ["Charges from +1 to −1 were calculated, in a supercell of 48 atoms whose images lie 9.5 Å apart. There, at one mean-value k-point, away from Γ, VASP relaxed 13 defect structures with PBEsol, and then, with r²SCAN, the best at each charge that the defect held. A relaxation stops, often at its first step in the second functional, once it is predicted to gain under 4 meV more in the first or 8 meV in the second, and that gain is counted. One that runs out of steps may have up to 50 meV left. The size correction (after Kumagai and Oba) uses a static permittivity of 12.0.", "Aligned by the mean electrostatic potential, HSE06's valence-band top lies 0.25 eV below r²SCAN's, and its conduction-band bottom 0.11 eV above r²SCAN's, whose gap is 0.61 eV with the supercell's settings. Unless it is said below, a deep level stays put while those edges move, so its depth changes by that edge's shift.", "The level (+1/−1) takes more than one electron at once (negative U), and there the charge 0 lies 0.12 eV higher.", "At a charge of +1, it has 2 Si at 1.58 Å. At a charge of −1, it has 1 Si at 1.69 Å.", "At a charge of −1 the defect can capture a hole from the valence-band top, which frees 0.55 eV. The atoms then rearrange, by 5.0 amu^½ Å in mass-weighted distance, and give 0.41 eV to phonons, so the emission peaks at 0.14 eV. An atom moves by 1.5 Å or more, so that distance is too long if a like site lies nearer. By the forces that set off that motion, the phonons' mean energy is 42 meV, and so the Huang–Rhys factor is 9.8. That makes the band 0.31 eV wide at half its height in the cold, and 0.38 eV at 300 K. The two states' parabolas cross 0.01 eV up, which is the classical barrier to capture without light. Any error in HSE06's gap passes into these energies. This capture is at the level (0/−1), 0.55 eV above the valence-band top and 0.42 eV below the conduction-band bottom. That isn't among the levels above, since the state at a charge of 0 misses being stable by 0.12 eV where it comes nearest. In that state, with one unpaired electron and 49% of the atoms' spin on two Si, it has 2 Si at 1.63 Å. One pair of parabolas doesn't describe so long a move, so the phonons' energy, the Huang–Rhys factor and the barrier can't be trusted. By these energies so much of what the capture frees goes to phonons that it would hardly give light, so its peak and width are only for information. In our tests in GaN, this method's emission peaks were 0.15 to 0.9 eV too low.", "The remaining notes are on the crystal's structure and ground state.", "At its size, the gap in r²SCAN is typically 20 to 40% too narrow, by our tests, and can be under half the real one."]}, "run_times": {"this_property": ["Our DFT code, r²SCAN single point (8 atoms, 54 k-points): 7 s on 4 vCPUs (Intel Xeon Platinum 8259CL).", "Our DFT code, HSE06 single point with band energies (8 atoms, 5×5×5 k-mesh, bands at 1 k-point): 12 s on 16 vCPUs (AMD EPYC).", "Our DFT code, r²SCAN single point with band energies (8 atoms, 108 k-points, bands at 4 k-points): 5 s on 4 vCPUs (AMD EPYC).", "Our DFT code, r²SCAN DFPT Γ-point phonons, permittivity and Born charges with their ground state (8 atoms, 256 k-points, further k-points of its own for the field's response): 77 s on 4 vCPUs (Intel Xeon 6975P-C).", "pydefect, finite-size charge corrections, 14 runs: 2 to 4 s each on 4 vCPUs (AMD EPYC), summing to 44 s.", "Its runs, timed or not, include those on the perfect crystal, and any on an element, but not those behind its hull of competing phases."]}}